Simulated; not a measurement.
{"formula": "CsTlGeOSe2", "space_group": "C2/m", "property": "orbital make-up of the electronic states", "method": {"name": "r²SCAN+rVV10, with Löwdin's projections of the states", "program": "our DFT code", "known_error": "In our tests on 61 crystals, our DFT code and VASP agreed within 0.05 eV on a centre and 1 point on a share nine times in ten, but another choice of orbitals often changes a share by 10 to 60% of itself, and typically moves a centre by 0.1 eV, or by 0.3 for an early metal's d and 0.7 for a metal's p."}, "notes": ["Our DFT code projects the states on free atoms' orbitals, made orthogonal by Löwdin's method, and our own script averages over energy, so counts and shares are approximate.", "A shell's centre is the mean energy of the middle 80% of its filled states, over all its element's atoms, and its marks are the means around their 10% and 90% points. Its count includes its share of the bonds, so a formally empty shell has one too.", "What a shell has below the lowest energy that is counted, as in the 2s bands of N, O and F, is left out, so its count can be short.", "Energies are from the valence-band top, and states are counted down to −12 eV, or −17 for Cs 5p, Tl 6s and Ge 4s. A shell may have gaps between its marks, so its centre is a mean and needn't be a level. Weight in a distant band can pull a mark far out, and the centre too.", "The shares of the highest filled and the lowest empty state are means over any states that are degenerate with them. Those within 0.3 eV can differ, since a flatter band nearby can outweigh that state.", "The rest of the states lies in shells that aren't named, such as most elements' outer s, or in no orbital, as between the atoms. Most metals' empty p shells aren't projected on, so their neighbours' counts and shares take in part of that weight.", "The empty d shell of Cs isn't projected on, so the other atoms' shares take in part of that weight.", "These states are calculated without spin–orbit coupling, which would split Cs 5p, Se 4p and Tl 6p.", "The remaining notes are on the crystal's structure and ground state.", "The gap in r²SCAN+rVV10 is typically 20 to 30% too narrow, by our tests.", "With spin–orbit coupling a gap in r²SCAN+rVV10 is usually too narrow, so it needn't be nearer the real one than the gap without."], "values": {"filled_shells": {"Cs 5p": {"electrons_per_atom": 5.9, "centre_eV": -7.9, "lower_mark_eV": -8.1, "upper_mark_eV": -7.4}, "Tl 6s": {"electrons_per_atom": 1.9, "centre_eV": -4.18, "lower_mark_eV": -5.6, "upper_mark_eV": -0.5}, "Tl 6p": {"electrons_per_atom": 0.9, "centre_eV": -1.67, "lower_mark_eV": -5.3, "upper_mark_eV": -0.5}, "Ge 4s": {"electrons_per_atom": 1.0, "centre_eV": -8.73, "lower_mark_eV": -13.0, "upper_mark_eV": -5.4}, "Ge 4p": {"electrons_per_atom": 1.3, "centre_eV": -4.07, "lower_mark_eV": -5.7, "upper_mark_eV": -1.8}, "O 2p": {"electrons_per_atom": 5.0, "centre_eV": -3.81, "lower_mark_eV": -7.2, "upper_mark_eV": -1.9}, "Se 4p": {"electrons_per_atom": 4.6, "centre_eV": -1.61, "lower_mark_eV": -4.8, "upper_mark_eV": -0.5}}, "shares_within_0.3_eV_of_the_valence_band_top_percent": {"Se 4p": 71, "Tl 6s": 18, "Tl 6p": 6, "O 2p": 2, "Ge 4p": 1, "the rest": 3}, "shares_within_0.3_eV_of_the_conduction_band_bottom_percent": {"Se 4p": 30, "Ge 4s": 23, "Tl 6p": 23, "Ge 4p": 5, "O 2p": 3, "Tl 6s": 1, "the rest": 15}, "shares_of_the_highest_filled_state_percent": {"Se 4p": 70, "Tl 6s": 20, "Tl 6p": 5, "O 2p": 2, "Ge 4p": 1, "the rest": 2}, "shares_of_the_lowest_empty_state_percent": {"Se 4p": 29, "Ge 4s": 25, "Tl 6p": 22, "Ge 4p": 7, "O 2p": 3, "the rest": 14}}, "structure": {"cell": {"a": 13.534, "b": 6.807, "c": 10.24, "beta": 131.32}, "sites": [["Cs", "4i", 0.104, 0, 0.8849], ["Tl", "4i", 0.2737, 0, 0.3779], ["Ge", "4i", 0.43, 0, 0.8292], ["O", "4g", 0, 0.3139, 0], ["Se", "4i", 0.2048, 0, 0.6217], ["Se", "4i", 0.462, 0, 0.2744]], "relaxed_in": "r²SCAN+rVV10", "starting_structure": "a calculated one from the Open Quantum Materials Database"}, "ground_state": {"method": "r²SCAN+rVV10", "program": "our DFT code", "energy_above_hull_meV_per_atom": 27, "magnetic_order": "none"}, "notes_on_the_results": {"notes": ["The highest energy at which Cs 5p holds most of the states is −7.63 eV, and the next band begins 0.55 eV above that.", "The remaining notes are on the crystal's structure and ground state.", "The crystal's relaxation began in space group P-1 with 12 atoms in the primitive cell, and ended within 0.03 Å of the higher symmetry of space group C2/m."]}, "run_times": {"this_property": ["Our DFT code, r²SCAN+rVV10 single point with density of states (12 atoms, 80 k-points, 640-point k-mesh for the density of states): 42 s on 16 vCPUs (AMD EPYC)."]}}